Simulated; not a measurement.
{"title": "Diffusion of Mg through NiSi₂, by Si vacancies", "series": ["Guests in NiSi₂, on the Si site", "Mg in silicides, on a non-metal's site"], "method": "Plane-wave PAW DFT in our DFT code, in a neutral periodic cell of the ideal crystal, of fixed size, at 0 K, with no zero-point energy or spin–orbit coupling. The learned potential PET-MAD-S 1.6 proposed starting structures, and gives none of the values. r²SCAN relaxed them with quicker settings: a 2×2×2 k-mesh, a smearing of 0.2 eV, coarser grids, larger cores for a host's late metals, and plane waves that fade out around 390 eV. r²SCAN's energies are single points at those structures, on a 5×5×5 mesh (interpolated from a coarser one) with that cutoff at 510 eV and a search for lower electronic and magnetic states, and are extrapolated from a smearing of 0.1 eV to none. PBEsol, RPBE and optB86b-vdW gave single points on the coarse mesh, with spin only where r²SCAN has moments and with those structures stretched to each one's own lattice, and take r²SCAN's correction for the mesh. As a second code, VASP repeated r²SCAN's single points on the coarse mesh, at 600 eV and with its own PAW datasets, and takes the same correction. It's left out where its run seems to have lost the guest's moment, or didn't converge.", "search": "The potential found 11 forms and tried 56 paths between them. r²SCAN then made 12 relaxations, screened the saddles that could matter by single points, and made 3 climbing-image elastic bands, from bent starts. No saddle's vibrations were calculated. The search allows one vacancy, within 4.9 Å of the guest, and at most one host atom on a wrong site, so it leaves out clusters of vacancies. This is diffusion through the perfect lattice, while in a real film grain boundaries are often much faster.", "definitions": "The migration barrier is the highest saddle of the lowest path found on which the guest can travel without end, over the defect's lowest form. The pair has to travel as a whole, so the vacancy must also get round the guest, or leave it and come back. A binding energy is positive where the two attract. The activation energies are the highest saddle over the lone guest on its site, with and without the cost of making the vacancy, and hold at low temperature while few guests are paired. But where a vacancy costs less than the binding energy, most guests on these sites are paired in equilibrium, so the one with equilibrium vacancies counts from the pair, and equals the migration barrier. Clusters aren't allowed for. A guest that prefers another sort of site has to pay that difference too. A removed host atom goes to a reservoir at either of two limits. Each is where the host meets that pure element (face-centred cubic Ni; diamond-cubic Si) or, if that comes first, where the other element's vacancies cost nothing. Each method has its own limits, which are named as in r²SCAN. These are outer bounds, which ignore antisites, the host's other compounds and any that the guest would form. A relaxation volume is by how much the defect would swell a free crystal, and directions are on the conventional cell's three axes.", "known_errors": "Against measurements, the main method's activation energies with equilibrium vacancies, taken at a pure element's chemical potential or midway between the two and not at these records' narrower limits, were 51% off on average (2.25 eV, and at worst 101% too high, for Mo in MoSi₂) for 10 cases in TiC, ZrC, NbC, NiAl, MoSi₂, TiSi₂, CoSi₂ and TiN, and 9 were too high. That misses our mark for the values. The other functionals erred alike. The cell's size and the search's limits explain a part. The rest, which wasn't tested, is probably that real samples are off stoichiometry, and diffuse by clusters of defects or along boundaries. So diffusion in a real film may be many decades faster. The barrier wasn't checked apart from the other terms. In tests, a final mesh 1.6 times as dense moved 9 barriers by 0.01 eV on average (0.4% of their size, and 0.03 eV at most), and 21 vacancies' formation energies by 0.03 eV on average (1.4% of their size, and 0.13 eV at most). Cells of twice the size moved 14 barriers by 0.09 eV on average (3.0% of their size, and 0.39 eV at most), and 12 vacancies' formation energies by 0.07 eV on average (2.3% of their size, and 0.29 eV at most). VASP in our DFT code's place moved 7 barriers by 0.01 eV on average (0.3% of their size, and 0.02 eV at most), and 4 vacancies' formation energies by 0.01 eV on average (0.3% of their size, and 0.02 eV at most). The search can miss a lower path or form. Of 53 routes that a test searched again, twice as hard and with other potentials, 4 ended with a saddle or a resting form over 0.1 eV lower, and 2 with one that much higher, by up to 23% of the barrier. Binding energies are less sure in proportion. The denser mesh moved 7 of them by 0.03 eV on average (9% of their size, and 0.06 eV at most), and the larger cells moved 10 by 0.04 eV (10%, and 0.14 eV at most).", "doubts": ["Some of these results are doubtful; see the notes after them."], "host": {"name": "NiSi₂", "structure": "fluorite", "space_group": "Fm-3m (225)", "r²SCAN lattice constants, Å": [5.386, 5.386, 5.386], "r²SCAN bulk modulus, GPa": 161, "supercell": "192 sites, at least 15.23 Å from their images", "formation energy, eV per atom": {"r²SCAN": -0.35, "PBEsol": -0.45, "RPBE": -0.31, "optB86b-vdW": -0.33, "r²SCAN in VASP": -0.35}, "r²SCAN mean Bader charges, e": {"Ni": -0.97, "Si": 0.49}, "r²SCAN chemical potentials, in eV from the pure elements'": {"Ni-rich (where Si vacancies cost nothing)": {"Ni": -0.71, "Si": -0.17}, "Si-rich": {"Ni": -1.05, "Si": 0.0}}}, "values": {"migration barrier, eV": {"r²SCAN": 1.34, "PBEsol": 1.2, "RPBE": 1.15, "optB86b-vdW": 1.13, "r²SCAN in VASP": 1.34}, "vacancy's formation energy, eV": {"against pure Si": {"r²SCAN": 0.17, "PBEsol": 0.71, "RPBE": 0.59, "optB86b-vdW": 0.56, "r²SCAN in VASP": 0.17}, "Ni-rich (where Si vacancies cost nothing)": {"r²SCAN": 0.0, "PBEsol": 0.03, "RPBE": 0.12, "optB86b-vdW": 0.07, "r²SCAN in VASP": 0.0}, "Si-rich": {"r²SCAN": 0.17, "PBEsol": 0.71, "RPBE": 0.59, "optB86b-vdW": 0.56, "r²SCAN in VASP": 0.17}}, "activation energy with equilibrium vacancies, eV": {"Ni-rich (where Si vacancies cost nothing)": {"r²SCAN": 1.49, "PBEsol": 1.4, "RPBE": 1.45, "optB86b-vdW": 1.38, "r²SCAN in VASP": 1.5}, "Si-rich": {"r²SCAN": 1.66, "PBEsol": 2.08, "RPBE": 1.91, "optB86b-vdW": 1.87, "r²SCAN in VASP": 1.67}}, "binding energy of the lowest pair, eV": {"r²SCAN": -0.15, "PBEsol": -0.17, "RPBE": -0.18, "optB86b-vdW": -0.19, "r²SCAN in VASP": -0.16}, "activation energy at a fixed concentration of vacancies, eV": {"r²SCAN": 1.49, "PBEsol": 1.37, "RPBE": 1.33, "optB86b-vdW": 1.31, "r²SCAN in VASP": 1.5}, "r²SCAN binding energy of a pair 4.66 Å apart, eV": -0.15, "the path's highest hop that moves the guest": {"in which": "the guest moves 2.05 Å", "its top over the lowest pair, eV": {"r²SCAN": 0.48, "PBEsol": 0.39, "RPBE": 0.38, "optB86b-vdW": 0.42, "r²SCAN in VASP": 0.5}}, "directions": "That barrier is for travel in all three dimensions.", "agreement": "r²SCAN, PBEsol, RPBE and optB86b-vdW put the migration barrier from 1.13 to 1.34 eV, a spread of 16% of r²SCAN's value."}, "rates": {"about": "Each is log₁₀ of a rate in s⁻¹, as ν exp(−E/kT) with that functional's energy. ν is 5.9 THz, the frequency in a sine-shaped well of the limiting hop's r²SCAN height, length and mass. That leaves out the entropy and the number of equivalent hops, which can add two or more decades, and an error of 0.1 eV is 0.75 decades at 400 °C.", "one pair's passages over the highest saddle": {"100 °C": {"r²SCAN": -5.3, "PBEsol": -3.5, "RPBE": -2.8, "optB86b-vdW": -2.4}, "400 °C": {"r²SCAN": 2.8, "PBEsol": 3.8, "RPBE": 4.2, "optB86b-vdW": 4.3}, "800 °C": {"r²SCAN": 6.5, "PBEsol": 7.1, "RPBE": 7.4, "optB86b-vdW": 7.5}}}, "the lowest form, in r²SCAN": {"form": "The guest is on a site of Si, 0.0 Å from its centre. Empty site: Si (4.7 Å from the guest).", "guest's nearest atoms' distances, Å": {"Ni": [2.44, 2.45, 2.45, 2.46], "Si": [2.69, 2.69, 2.69, 2.69, 2.69, 2.69]}, "guest's Bader charge, e": 1.6, "guest's Bader volume, Å³": 5.0, "guest's moment, μB": 0.0, "relaxation volume, Å³": -6.5, "atoms around the guest (x y z from it, Å)": "Ni 1.41 1.41 -1.41; Ni -1.41 1.41 1.41; Ni 1.41 -1.41 1.41; Ni -1.42 -1.42 -1.42; Si 0.00 -2.69 0.00; Si -2.69 0.00 0.00; Si 0.00 0.00 -2.69; Si 0.01 2.69 0.01; Si 0.01 0.01 2.69; Si 2.69 0.01 0.01"}, "the highest saddle, in r²SCAN": {"on a hop in which": "an atom of Si moves 2.48 Å", "that atom's nearest atoms' distances, Å": {"Ni": [2.12, 2.13]}, "guest's nearest atoms' distances, Å": {"Ni": [2.44, 2.45, 2.48, 2.52], "Si": [2.66, 2.71, 2.71, 2.71, 2.76, 2.78]}, "guest's Bader charge, e": 1.6, "guest's Bader volume, Å³": 5.1, "guest's moment, μB": 0.0, "relaxation volume, Å³": -3.2, "atoms around the guest (x y z from it, Å)": "Ni 1.52 1.27 -1.43; Ni -1.56 1.20 1.45; Ni -1.39 -1.50 -1.41; Ni 1.42 -1.51 1.42; Si 0.04 -0.07 -2.66; Si -2.70 -0.12 -0.01; Si 0.00 -0.07 2.71; Si 2.71 -0.09 0.03; Si 0.03 -2.76 0.01; Si 0.17 2.41 1.37"}, "path": {"about": "Energies here are r²SCAN's with the quicker settings, over form A, which is the lowest with the final ones. These hops can be repeated without end, and each round advances the guest by 1.9 Å along [0 1 -1] on average.", "forms": {"A": {"energy, eV": 0.0, "form": "The guest is on a site of Si, 0.0 Å from its centre. Empty site: Si (4.7 Å from the guest)."}, "B": {"energy, eV": 0.09, "form": "The guest is on a site of Si, 0.02 Å from its centre. Empty site: Si (3.8 Å from the guest)."}, "C": {"energy, eV": 0.16, "form": "The guest is on a site of Si, 0.32 Å from its centre. Empty site: Si (2.4 Å from the guest)."}}, "hops": [{"from": "B", "to": "C", "in which": "an atom of Si moves 2.48 Å", "top, eV": 1.34}, {"from": "C", "to": "C", "in which": "the guest moves 2.05 Å", "top, eV": 0.5}, {"from": "C", "to": "B", "in which": "an atom of Si moves 2.48 Å", "top, eV": 1.34}]}, "notes_on_the_results": {"doubts": ["A host atom's hop limits the path, and atoms can take wrong sites well under its top. Cycles with two host atoms on wrong sites weren't tried, so the barrier is an upper bound."]}, "run_times": ["r²SCAN relaxation of the perfect supercell, in our DFT code (192 atoms): 103 s on 16 vCPUs (AMD EPYC).", "r²SCAN single points at the full cutoff, on the fine mesh with a search for lower electronic states, and on the coarse mesh, in our DFT code, 7 runs (191 to 192 atoms): 67 to 78 s each on one H100.", "single points in PBEsol, RPBE, optB86b-vdW, in our DFT code, 4 runs (191 to 192 atoms): 13 to 40 s each on one H100.", "relaxations of a reference crystal or molecule in each functional, in our DFT code, 8 runs (1 to 8 atoms): 6 to 19 s each on 8 vCPUs (AMD EPYC).", "a search for forms and paths with the learned potential PET-MAD-S 1.6, which only proposes structures (191 atoms): 1,581 s on 16 vCPUs (AMD EPYC).", "a stretch of the search for the lowest path, which is many r²SCAN relaxations and elastic bands, in our DFT code (191 atoms): 110 s on one H100.", "a search for single sites' forms with the learned potential PET-MAD-S 1.6, which only proposes structures, 2 runs (191 to 192 atoms): 153 to 417 s each on 8 vCPUs (AMD EPYC).", "r²SCAN relaxations of one site, in our DFT code, 2 runs (191 to 192 atoms): 178 to 251 s each on 8 vCPUs (AMD EPYC, AMD EPYC 9755)."]}